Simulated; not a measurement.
{"formula": "Ni3Sn4", "space_group": "C2/m", "property": "relaxed structure and ground state", "method": {"name": "OFR2", "program": "VASP 6.6.1", "in_general": "The crystal is relaxed with density functional theory in VASP, a plane-wave PAW code, using OFR2, a meta-GGA functional that takes the density's Laplacian in place of the orbitals' kinetic energy, with spin. DFT starts from a learned potential's guess (PET-MAD or PET-OMat) where that lies near the starting structure, and from the starting structure too where the guess goes far. A few collinear magnetic orders are tried wherever a moment survives, and the relaxation keeps the starting symmetry unless such an order lowers it. All this is at 0 K, for perfectly ordered crystals, without zero-point energy, spin–orbit coupling, a Hubbard U or long-range dispersion forces. VASP gives the energies, forces and stresses, and our own optimiser moves the atoms and the cell, with the stress corrected for the finite cutoff. In our tests 14 of 17 magnets with up to four atoms gave a result, for 4 to 38 core-hours each, and most larger ones hadn't after three hours on 16 CPUs. Its stress missed its energy's slope by enough to move the volumes of elemental H, Mn and Fe by 4 to 5%, and its forces on Zr were noisy by up to 0.08 eV/Å. Two elements that it doesn't take here converged in it to energies that seem too low by over 0.1 eV per atom, and a compound could do the same.", "caveats": ["In our tests this functional took one or more elements, which it isn't run on, to energies that seem too low by over 0.1 eV per atom. A compound could do the same."]}, "structure": {"cell": {"a": 12.094, "b": 4.04, "c": 5.191, "beta": 105.15}, "sites": [["Ni", "2a", 0, 0, 0], ["Ni", "4i", 0.2155, 0, 0.3361], ["Sn", "4i", 0.1722, 0, 0.8121], ["Sn", "4i", 0.4281, 0, 0.6865]], "relaxed_in": "OFR2", "starting_structure": "a measured one from the Crystallography Open Database", "before_relaxation": {"space_group": "C2/m", "cell": {"a": 12.214, "b": 4.06, "c": 5.219, "beta": 105}, "sites": [["Ni", "2a", 0, 0, 0], ["Ni", "4i", 0.2147, 0, 0.3369], ["Sn", "4i", 0.1718, 0, 0.8123], ["Sn", "4i", 0.4286, 0, 0.6864]]}}, "values": {"volume_Å3_per_atom": 17.49, "density_g_per_cm3": 8.83, "formation_energy_eV_per_atom": -0.221, "band_gap_eV": 0.0, "magnetic_order": "none"}, "measured": ["Measured at an unlisted temperature: a = 12.214 Å, b = 4.060 Å, c = 5.219 Å and β = 105.00° (Jeitschko and Jaberg, Acta Crystallographica B 38, 598, 1982; COD 2106093). The relaxed volume is 2.1% smaller. In the measured cell, the relaxed fractional coordinates put every atom within 0.02 Å of its measured place."], "notes_on_the_results": {"notes": ["Relaxed Ni₃Sn₄: space group C2/m, 7 atoms in the primitive cell, 17.49 Å³ per atom, 8.83 g/cm³", "Neighbours: Ni1 has 6 Sn (2 at 2.52 and 4 at 2.60 Å) and 2 Ni at 2.73 Å. Ni2 has 7 Sn at 2.63 to 2.73 Å and 3 Ni (2 at 2.63 and 1 at 2.73 Å). Sn1 has 5 Ni (1 at 2.52, 1 at 2.63 and 3 at 2.66 Å) and 5 Sn (2 at 3.08, 2 at 3.26 and 1 at 3.33 Å). Sn2 has 5 Ni (2 at 2.60, 2 at 2.65 and 1 at 2.73 Å) and 5 Sn at 2.92 to 3.33 Å.", "Formation energy: −0.221 eV per atom, from ferromagnetic fcc Ni (space group Fm-3m) and grey Sn (space group Fd-3m).", "Magnetism: no moments. No lower state came from starting with parallel spins.", "Band gap (OFR2): none, so it is a metal. The density of states at the Fermi level, averaged over about 0.1 eV, is 0.40 per eV per atom."]}, "run_times": {"this_calculation": ["VASP, OFR2 single point, 2 runs (7 atoms, light settings): 3.3 min (48 k-points, spin-polarised) and 6.4 min (200 k-points) on 4 vCPUs.", "VASP, OFR2 single point, 3 runs (7 atoms): from 2.5 min (200 k-points, spin-polarised, light settings) to 6.9 min (420 k-points) on 16 vCPUs, summing to 14 min.", "The learned potential PET-OMat, finite-difference Hessian to precondition DFT's relaxation, 2 runs (7 atoms): 6 to 11 s each on 4 vCPUs (AMD EPYC).", "VASP, OFR2 relaxation, 2 runs (7 atoms, 3 steps): 8.1 min (160 k-points) and 16 min (420 k-points) on 16 vCPUs (AMD EPYC).", "VASP, OFR2 single point with band energies (7 atoms, 420 k-points, bands at 282 k-points): 12 min on 16 vCPUs (AMD EPYC).", "Together these used 14 vCPU-hours."]}}